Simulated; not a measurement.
{"material": "amorphous Si₅₄H₄₆ at 1.704 g/cm³", "family": "covalent amorphous films", "design": {"base": "Si", "second": "H", "second_percent": 46, "third": null, "third_percent": 0, "fourth": null, "fourth_percent": 0, "packing": 83}, "nominal_atomic_percent": {"H": 46.0, "Si": 54.0}, "method": "One cell of this glass, which learned potentials quenched from the melt and DFT then relaxed. One cell's values scatter about the glass's. Springs hindered gas molecules from forming while it was hot, and where there is Si they also hinder any O from bonding to C or H. The density is an input. So fast a quench leaves far more dangling bonds than a real film has, and the composition may really crystallise or unmix. VASP then calculated the cells in r²SCAN+rVV10 at one k-point, without spin. A cell counts as relaxed if no force is over 0.15 eV/Å. A learned potential proposes how the ions follow a strain or a field, and directions in which it slides are pinned. That can leave one cell's modulus a fifth too high. The moduli are Voigt's averages, an upper bound. Neighbours are counted within 0.4 Å of the sum of their covalent radii but not across four-membered rings, and their means are over the atoms other than hydrogen. The mean bond length averages each kind of bond's median, and leaves out bonds to hydrogen. The formation energy is from the elements' crystals and molecules, whose runs had their own cutoff and k-meshes, with no correction. The electrons' responses are plain r²SCAN's. The spectrum is of independent electrons on a finer mesh, with the empty bands raised by HSE06's shift. The index is at 633 nm, from ε∞ in a finite field, with that spectrum's dispersion. A defect's absorption can pull a cell's index below √ε∞.", "check_against_measurements": {"summary": "Against measurements on deposited films, at their measured densities, this method's mean error, and its root-mean-square error in a change, were: Young's modulus 15% high and 31% (9 cases, and 4 with no value); index 31% high and 76% (10 cases, and 7 with no value); dielectric constant κ 4% low and 23% (13 cases, and 1 with no value). Over amorphous materials of all sorts, they were 1% high and 2% for 50 bond lengths, and 1% high and 13% for 53 coordination numbers. The index did no better than predicting no change. No formation energy or thermal conductivity was compared.", "properties": {"Young's modulus": {"bar": "missed, with an error in a change of 31%, against a bar of 22% and 143% for predicting no change", "least_change_taken_as_resolved": "37%"}, "dielectric constant κ": {"bar": "missed, with an error in a change of 23%, against a bar of 15% and 40% for predicting no change", "least_change_taken_as_resolved": "27%"}, "mean bond length": {"bar": "missed, with an error in a change of 2.7% among films, against a bar of 2% and 22% for predicting no change", "least_change_taken_as_resolved": "4%"}, "mean coordination number": {"bar": "missed, with an error in a change of 13% (15% among films), against a bar of 10% and 69% for predicting no change", "least_change_taken_as_resolved": "17%"}}, "failed": {"refractive index": "an error in a change of 76%, against a bar of 3.5% and 18% for predicting no change"}}, "atoms_in_the_cell": {"H": 68, "Si": 79}, "density_g_per_cm3": 1.704, "youngs_modulus_gpa": 40.092, "mean_coordination": 3.962, "mean_bond_length_angstrom": 2.349, "formation_energy_ev_per_atom": 0.16, "pressure_gpa": 0.324, "static_dielectric_constant": 9.303, "refractive_index": 2.882, "bulk_modulus_gpa": 29.363, "shear_modulus_gpa": 15.754, "electronic_dielectric_constant": 7.703, "hse06_gap_between_levels_at_gamma_ev": 0.894, "failures": [], "structure_from_the_learned_potential": {"cubic_cell_side_angstrom": 13.063, "positions_angstrom": {"H": [[5.072, 3.822, 11.879], [1.581, 8.952, 12.23], [0.312, 3.017, 9.627], [3.247, 5.168, 0.478], [5.962, 5.748, 3.832], [1.143, 0.824, 7.165], [2.727, 12.982, 2.251], [11.431, 3.091, 11.847], [10.446, 4.927, 10.675], [5.898, 8.503, 6.965], [2.056, 6.474, 1.714], [4.979, 8.162, 4.895], [7.386, 7.544, 4.438], [3.34, 6.72, 3.888], [4.504, 7.924, 2.28], [8.601, 8.624, 7.073], [9.464, 6.669, 8.237], [8.403, 11.018, 3.353], [6.097, 3.014, 9.871], [5.781, 12.004, 5.63], [4.054, 12.342, 4.072], [11.981, 6.014, 0.259], [12.915, 5.089, 10.606], [6.519, 8.944, 3.154], [11.682, 3.187, 6.822], [3.727, 0.867, 7.161], [2.599, 12.324, 8.545], [2.891, 1.967, 12.855], [1.699, 9.122, 9.422], [1.666, 4.604, 6.07], [12.944, 4.085, 3.396], [11.637, 6.374, 4.004], [5.589, 2.587, 5.782], [11.069, 3.05, 9.356], [8.713, 3.55, 9.789], [3.953, 2.118, 4.454], [3.68, 7.775, 12.5], [4.438, 9.871, 11.454], [7.812, 5.084, 0.069], [4.536, 4.953, 2.083], [9.058, 8.68, 9.702], [10.624, 4.677, 0.175], [4.26, 3.953, 9.18], [3.006, 9.731, 2.872], [2.92, 5.064, 11.143], [3.597, 9.986, 8.291], [4.958, 5.87, 12.195], [3.89, 11.597, 6.66], [7.02, 9.043, 10.765], [4.266, 4.111, 5.578], [1.174, 5.873, 12.545], [6.83, 4.596, 8.368], [0.624, 11.092, 12.631], [7.199, 2.064, 7.464], [4.064, 2.545, 1.813], [3.551, 0.809, 11.017], [1.87, 2.532, 5.513], [0.244, 10.592, 7.563], [6.854, 5.083, 10.815], [1.442, 6.667, 9.845], [2.51, 3.838, 3.571], [11.695, 9.101, 8.276], [2.309, 1.746, 9.585], [12.582, 9.391, 10.793], [2.194, 4.912, 8.594], [10.437, 10.854, 4.161], [6.248, 0.91, 9.009], [9.17, 6.684, 10.88]], "Si": [[8.788, 7.052, 4.549], [10.284, 10.928, 5.906], [3.885, 10.957, 12.324], [13.013, 0.316, 6.418], [11.724, 8.279, 7.03], [11.08, 10.274, 2.71], [6.268, 7.614, 8.107], [12.732, 0.206, 10.775], [6.744, 5.506, 7.193], [8.938, 11.302, 12.85], [8.407, 3.112, 4.671], [6.717, 8.04, 0.116], [8.737, 2.572, 1.254], [3.833, 12.577, 7.765], [0.1, 12.728, 4.216], [0.129, 10.493, 3.683], [10.497, 2.032, 4.212], [7.038, 12.074, 0.941], [0.941, 5.899, 6.091], [0.227, 1.841, 1.209], [2.278, 4.896, 12.467], [6.905, 1.954, 6.01], [11.159, 12.321, 9.313], [7.83, 12.39, 3.175], [12.11, 11.457, 7.357], [7.012, 12.798, 5.37], [12.305, 7.452, 0.42], [10.092, 5.438, 7.654], [1.079, 1.995, 10.377], [9.778, 8.022, 11.074], [1.683, 9.609, 2.201], [1.471, 0.879, 2.911], [1.622, 2.69, 12.567], [7.416, 6.091, 1.1], [7.745, 2.219, 12.18], [12.127, 0.239, 13.054], [3.658, 5.146, 8.542], [6.989, 2.986, 2.751], [8.636, 12.201, 6.978], [10.053, 4.11, 9.508], [11.06, 1.669, 11.588], [0.95, 7.394, 2.077], [13.05, 6.843, 4.162], [13.058, 6.359, 9.853], [12.304, 6.13, 7.642], [9.37, 6.418, 2.369], [4.374, 7.212, 9.453], [5.617, 8.855, 1.982], [4.902, 7.289, 11.798], [6.07, 0.837, 12.963], [7.51, 9.088, 9.365], [5.662, 12.622, 9.258], [11.226, 1.807, 6.464], [9.165, 11.969, 10.606], [8.608, 5.146, 5.863], [2.838, 8.738, 8.547], [3.886, 7.203, 5.185], [12.11, 8.035, 11.176], [4.567, 5.315, 6.394], [7.622, 11.34, 8.931], [10.644, 12.046, 1.237], [11.956, 3.2, 2.706], [4.648, 12.942, 11.361], [9.077, 1.208, 10.495], [1.768, 10.219, 12.982], [4.265, 12.646, 2.632], [10.271, 4.347, 1.579], [9.596, 0.685, 2.502], [9.799, 0.858, 8.16], [6.355, 3.726, 11.143], [5.945, 5.04, 2.527], [10.404, 8.328, 1.496], [0.203, 8.851, 5.37], [8.841, 9.007, 12.923], [9.685, 8.663, 6.041], [5.057, 10.938, 1.256], [5.22, 1.612, 1.949], [2.099, 7.942, 6.445], [2.548, 2.499, 4.198]]}}, "structure_relaxed_by_dft": {"cubic_cell_side_angstrom": 13.063, "positions_angstrom": {"H": [[5.423, 4.12, 12.742], [1.582, 8.969, 12.094], [0.341, 3.11, 9.776], [3.383, 5.104, 0.5], [6.006, 5.783, 3.825], [1.247, 0.683, 7.034], [2.65, 12.888, 2.382], [11.39, 3.137, 11.897], [10.838, 5.197, 10.525], [5.962, 8.514, 6.834], [2.062, 6.545, 1.594], [4.989, 8.191, 4.737], [7.33, 7.531, 4.452], [3.343, 6.678, 3.789], [4.481, 7.842, 2.181], [8.641, 8.715, 7.035], [9.531, 6.698, 8.114], [8.318, 10.965, 3.533], [5.378, 3.063, 10.588], [5.812, 11.98, 5.789], [4.088, 12.218, 4.139], [12.127, 5.784, 12.961], [0.209, 5.207, 10.388], [6.545, 8.825, 3.052], [11.797, 3.127, 6.847], [3.62, 1.189, 7.74], [2.62, 12.321, 8.815], [2.837, 1.834, 12.986], [1.881, 9.366, 9.259], [1.804, 4.708, 5.904], [12.915, 4.092, 3.498], [11.594, 6.454, 3.919], [5.631, 2.63, 5.878], [11.187, 3.12, 9.393], [8.943, 3.8, 10.153], [3.685, 1.889, 4.753], [3.641, 7.914, 12.361], [4.519, 9.938, 11.414], [7.897, 5.042, 0.074], [4.546, 4.916, 2.13], [9.153, 8.741, 9.505], [10.549, 4.698, 0.263], [4.332, 4.033, 9.084], [2.892, 9.69, 2.728], [3.169, 4.644, 11.18], [3.796, 10.017, 7.968], [4.807, 5.922, 12.023], [3.761, 12.075, 6.699], [7.103, 8.885, 10.693], [4.312, 4.155, 5.475], [1.45, 5.849, 12.319], [6.827, 4.606, 8.34], [0.644, 11.146, 12.415], [7.252, 2.086, 7.564], [4.035, 2.519, 1.98], [3.604, 0.868, 11.068], [1.561, 2.634, 5.596], [0.256, 10.484, 7.887], [6.755, 5.027, 10.893], [1.48, 7.021, 9.51], [2.522, 3.695, 3.635], [11.669, 8.961, 8.21], [2.309, 1.789, 9.777], [12.459, 9.434, 10.714], [2.21, 4.997, 8.526], [9.893, 10.018, 3.407], [6.36, 0.935, 9.133], [9.05, 6.706, 10.697]], "Si": [[8.768, 7.143, 4.547], [10.462, 11.111, 5.875], [3.904, 10.97, 12.315], [13.011, 0.129, 6.543], [11.695, 8.274, 6.875], [11.03, 10.027, 2.45], [6.334, 7.623, 7.975], [12.71, 0.243, 10.902], [6.777, 5.492, 7.135], [8.836, 11.286, 12.875], [8.457, 3.049, 4.714], [6.682, 7.958, 0.026], [8.735, 2.503, 1.326], [3.773, 12.791, 7.998], [12.721, 12.678, 4.28], [13.02, 10.492, 3.575], [10.572, 1.922, 4.282], [6.991, 12.046, 1.073], [0.984, 5.942, 5.912], [0.175, 1.81, 1.35], [2.444, 4.762, 12.475], [6.936, 1.961, 6.112], [11.168, 12.312, 9.46], [7.808, 12.352, 3.302], [12.119, 11.322, 7.598], [7.024, 12.795, 5.491], [12.308, 7.241, 0.145], [10.111, 5.41, 7.59], [1.041, 2.03, 10.518], [9.708, 8.025, 10.91], [1.554, 9.651, 2.067], [1.247, 0.754, 3.111], [1.596, 2.63, 12.728], [7.421, 6.045, 1.078], [7.753, 2.203, 12.253], [12.034, 0.282, 0.085], [3.682, 5.208, 8.45], [6.998, 2.945, 2.819], [8.724, 12.196, 7.028], [10.233, 4.237, 9.56], [11.01, 1.71, 11.675], [0.882, 7.407, 1.881], [13.028, 6.88, 4.015], [0.106, 6.456, 9.595], [12.323, 6.107, 7.437], [9.34, 6.417, 2.38], [4.415, 7.285, 9.325], [5.598, 8.784, 1.908], [4.844, 7.355, 11.679], [6.072, 0.836, 0.028], [7.534, 9.085, 9.288], [5.709, 12.665, 9.345], [11.299, 1.739, 6.557], [9.141, 11.99, 10.667], [8.644, 5.15, 5.793], [2.946, 8.851, 8.355], [3.902, 7.231, 5.056], [12.082, 8.013, 10.965], [4.597, 5.36, 6.299], [7.649, 11.369, 8.963], [10.582, 11.988, 1.227], [11.934, 3.203, 2.796], [4.684, 12.986, 11.442], [9.06, 1.235, 10.538], [1.742, 10.246, 12.85], [4.191, 12.591, 2.702], [10.223, 4.319, 1.666], [9.594, 0.609, 2.591], [9.841, 0.85, 8.238], [6.248, 3.791, 11.551], [5.967, 5.016, 2.547], [10.432, 8.119, 1.213], [0.193, 8.886, 5.251], [8.784, 8.969, 12.806], [9.673, 8.853, 5.943], [5.006, 10.904, 1.296], [5.186, 1.568, 2.082], [2.111, 8.007, 6.298], [2.343, 2.403, 4.354]]}}, "run_times": ["melt and quenches on learned NEPs in LAMMPS, and an anneal on PET-MAD-S 1.6, 6 runs (147 to 148 atoms): 4,456 to 7,806 s each on 4 vCPUs (AMD EPYC, Intel Xeon).", "r²SCAN+rVV10 relaxation in VASP, 6 runs (147 to 148 atoms): 428 to 854 s each on 16 vCPUs (AMD EPYC, Intel Xeon).", "r²SCAN response to a field in VASP, 3 runs (147 to 148 atoms): 809 to 2,265 s each on 16 vCPUs (AMD EPYC, Intel Xeon).", "r²SCAN+rVV10 force constants in VASP, 3 runs (147 to 148 atoms): 409 to 632 s each on 16 vCPUs (AMD EPYC, Intel Xeon).", "r²SCAN+rVV10 elastic constants in VASP, 6 runs (147 to 148 atoms): 664 to 1,122 s each on 16 vCPUs (AMD EPYC, Intel Xeon).", "HSE06 levels in VASP, 4 runs (147 to 148 atoms): 75 to 595 s each on 16 vCPUs (AMD EPYC, Intel Xeon).", "r²SCAN optical spectrum in VASP, 4 runs (147 to 148 atoms): 361 to 608 s each on 16 vCPUs (AMD EPYC).", "r²SCAN response to a field in VASP, with no result: 84 s on 16 vCPUs (AMD EPYC)."]}